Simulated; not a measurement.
{"formula": "Ca4MgSi2N6", "space_group": "Fddd", "property": "doping limits", "method": {"name": "r²SCAN supercells of the charged native defects, at one k-point, corrected for their size, and set against HSE06's band edges", "program": "VASP 6.6.1, with our DFT code for the band edges and the permittivity, and pydefect 0.10.1 for the correction", "known_error": "Where two crystals' limits differed by 0.75 eV or more, the one with the lower value had reached the higher measured carrier density in 26 of 26 p-type pairs, mostly against three oxides, and 36 of 47 n-type ones, and in wide gaps the limits can be too hopeful by 0.7 eV or more."}, "notes": ["The limits are from vacancies of Ca, Mg, Si and N; the vacancy of a whole Si₂N₆ ion; interstitial Ca, Mg, Si and N; the antisites N on Ca, N on Mg, N on Si, Ca on N, Mg on N, Si on N, Si on Ca, Si on Mg and Mg on Si. Net charges are in brackets, with any spin. With its electrons paired, each is taken at its usual charges, or, if it has none, at growing charges of both signs, up to one that is too great for it, and beyond 4 only as far as its ions' full charges lead. Unpaired electrons are tried where one of those states has a level for them. A listed state needn't be the defect's stable one anywhere in the gap, and at a high charge may include carriers that the host traps beside it. No molecular ion was calculated as an interstitial. The supercell has 78 atoms, and its images lie 9.6 Å apart. There, at one mean-value k-point, away from Γ, VASP relaxed 195 defect structures with PBEsol, and then, with r²SCAN, each defect's best at each charge that it held. A relaxation stops, often at its first step in the second functional, once it is predicted to gain under 4 meV more in the first or 8 meV in the second, and that gain is counted. One that runs out of steps may have up to 50 meV left. The size correction (after Kumagai and Oba) uses a static permittivity of 13 to 35 by axis.", "A limit is the Fermi level at which the first of these native defects costs nothing, and says nothing of whether a dopant dissolves or is shallow.", "The remaining notes are on the crystal's structure and ground state.", "The gap in r²SCAN is typically 20 to 30% too narrow, by our tests."], "caution": "Some of these results are doubtful; see the notes after them.", "structure": {"origin_choice": 2, "cell": {"a": 7.559, "b": 9.624, "c": 19.273}, "sites": [["Ca", "16g", 0.125, 0.125, 0.2876], ["Ca", "16g", 0.125, 0.125, 0.4729], ["Mg", "8a", 0.125, 0.125, 0.125], ["Si", "16e", 0.4682, 0.125, 0.125], ["N", "16f", 0.125, 0.4852, 0.125], ["N", "32h", 0.0884, 0.371, 0.4481]], "relaxed_in": "r²SCAN", "starting_structure": "a guess, made by putting other elements into another crystal's structure, and relaxing or resizing it with learned potentials"}, "values": {"host_band_gap_eV": 3.65, "p_type_limit_above_valence_band_eV": 0.34, "n_type_limit_below_conduction_band_eV": 0.42, "growth_for_these_limits": "the best for each doping"}, "ground_state": {"method": "r²SCAN", "program": "our DFT code", "energy_above_hull_meV_per_atom": 0, "magnetic_order": "none"}, "notes_on_the_results": {"notes": ["Aligned by the mean electrostatic potential, HSE06's valence-band top lies 0.52 eV below r²SCAN's, and its conduction-band bottom 0.07 eV above r²SCAN's, whose gap is 3.05 eV with the supercell's settings. The chemical potentials are bounded by the crystal's competing phases, calculated in our DFT code with r²SCAN at 0 K, and by N₂ at 1000 K and 1 bar, with free energies from CODATA and the NIST-JANAF tables. Any lower form of its own formula is ignored.", "p-type limit: 0.34 eV, counted from the valence-band top into the gap. With the Fermi level there, interstitial Mg (2+) and Si on Ca (2+) cost nothing. This is in the growth that favours p-type doping most, with chemical potentials, counted from the elements at 0 K, of −1.15 eV for Ca, −0.92 eV for Mg, −2.80 eV for Si and −1.03 eV for N, in equilibrium with N₂ gas at 1000 K and 1 bar and solid Ca₅Si₂N₆ from the Materials Project.", "In that growth, with the Fermi level at the valence-band top, the formation energies, in the order in which the donors would pin it, are −0.68 eV for interstitial Mg (2+), −0.68 eV for Si on Ca (2+), −0.65 eV for interstitial Ca (2+), −1.52 eV for the Si₂N₆ vacancy (6+), −0.73 eV for the N vacancy (3+), −0.42 eV for the N vacancy (2+, spin 1/2), −0.63 eV for Mg on N (4+, spin 1/2), −0.75 eV for Mg on N (5+), −0.58 eV for Ca on N (4+, spin 1/2), −0.62 eV for Ca on N (5+), −0.72 eV for the Si₂N₆ vacancy (7+, spin 1/2), −0.44 eV for the Si₂N₆ vacancy (5+, spin 1/2), −0.15 eV for interstitial Si (4+), −0.09 eV for Mg on N (3+), −0.04 eV for Ca on N (3+), 0.10 eV for Si on Mg (2+), 0.25 eV for the N vacancy (+), 1.72 eV for Si on N (5+), 1.93 eV for interstitial Si (3+, spin 1/2), 2.83 eV for Si on N (4+, spin 1/2), 2.96 eV for interstitial N (3+), 1.99 eV for Mg on N (2+, spin 1/2), 2.24 eV for Ca on N (2+, spin 1/2), 3.89 eV for Si on N (3+), 3.48 eV for interstitial N (2+, spin 1/2), 1.85 eV for interstitial N (+, spin 1), 4.39 eV for Si on N (2+, spin 1/2), 2.41 eV for interstitial Ca (+, spin 1/2), 2.50 eV for interstitial Mg (+, spin 1/2), 2.53 eV for Si on Mg (+, spin 1/2), 3.09 eV for N on Si (+), 3.79 eV for N on Mg (+), 4.12 eV for Ca on N (+), 4.75 eV for Mg on N (+), 5.06 eV for Si on N (+) and 6.44 eV for N on Ca (+). Where a defect costs more at a greater charge, by these energies it never takes that charge with the Fermi level in the gap. For Si on N (7+) there is only a rough estimate from PBEsol, by which it would pin the Fermi level later. Interstitial Mg (2+) has 4 N at 2.12 Å and 1 Ca at 2.57 Å.", "n-type limit: 0.42 eV, counted from the conduction-band bottom into the gap. With the Fermi level there, the Ca vacancy (2−) and Mg on Si (2−) cost nothing. This is in the growth that favours n-type doping most, with chemical potentials, counted from the elements at 0 K, of −0.37 eV for Ca, −0.14 eV for Mg, −1.00 eV for Si and −2.28 eV for N, in equilibrium with solid Ca₅Si₂N₆ from the Materials Project and solid CaMgSi from the Materials Project.", "In that growth, with the Fermi level at the conduction-band bottom, the formation energies, in the order in which the acceptors would pin it, are −0.83 eV for the Ca vacancy (2−), −0.83 eV for Mg on Si (2−), −0.67 eV for the Mg vacancy (2−), −0.17 eV for the Si vacancy (4−), 1.67 eV for N on Mg (5−), 1.15 eV for the Si vacancy (3−, spin 1/2), 1.98 eV for N on Ca (5−), 1.99 eV for N on Ca (4−, spin 1/2), 2.63 eV for N on Si (5−), 2.49 eV for N on Mg (4−, spin 1/2), 2.59 eV for N on Si (4−, spin 1/2), 1.95 eV for interstitial N (3−), 2.04 eV for the N vacancy (3−), 2.36 eV for N on Mg (3−), 1.66 eV for the N vacancy (2−, spin 1/2), 0.93 eV for Si on N (−), 2.97 eV for N on Ca (3−), 2.27 eV for interstitial N (2−, spin 1/2), 4.09 eV for N on Si (3−), 1.45 eV for the N vacancy (−), 4.48 eV for Mg on N (3−), 1.83 eV for Mg on Si (−, spin 1/2), 3.73 eV for N on Mg (2−, spin 1/2), 1.90 eV for the Mg vacancy (−, spin 1/2), 1.91 eV for interstitial N (−), 6.19 eV for Ca on N (3−), 4.17 eV for Mg on N (2−, spin 1/2), 4.17 eV for N on Ca (2−, spin 1/2), 4.84 eV for N on Si (2−, spin 1/2), 5.86 eV for Ca on N (2−, spin 1/2), 4.58 eV for Mg on N (−), 5.84 eV for N on Mg (−), 5.90 eV for Ca on N (−), 5.92 eV for N on Si (−) and 6.13 eV for N on Ca (−, spin 1). Where a defect costs more at a greater charge, by these energies it never takes that charge with the Fermi level in the gap. Around the Ca vacancy (2−), its 6 nearest N (at first 2.43 to 2.87 Å away) move about 0.15 Å outwards.", "HSE06 often falls short in a gap this wide. DD-RSH-CAM, a hybrid whose exact exchange follows the crystal's screening in r²SCAN, puts the band edges 4.2 eV apart, by our DFT code and without spin–orbit coupling. With its edges in place of HSE06's, the same defects would give an n-type limit of 0.59 eV. In our tests on four oxides and nitrides, published n-type limits lay within about 0.2 eV of DD-RSH-CAM's, and three p-type ones between the two hybrids'.", "The Si₂N₆ vacancy (10+), the Si₂N₆ vacancy (8+), the Si₂N₆ vacancy (9+), N on Ca (3+), N on Ca (2+), N on Mg (3+), N on Mg (2+), N on Si (3+) and N on Si (2+) are left out, since each doesn't hold that charge here, and takes electrons from the valence band or from distant atoms. N on Si (7−), N on Si (6−), Si on N (3−) and Si on N (2−) are left out, since each doesn't hold that charge here, and gives electrons to the conduction band or to distant atoms. Whether a defect holds a charge was tested only in PBEsol or r²SCAN, so a state that is left out might be held with the Fermi level between r²SCAN's band edge and HSE06's. The p-type limit lies beyond r²SCAN's own band edge, so such a state could pin the Fermi level sooner. A hole or an electron in a wide orbital that is made of a band's own states is taken to move with that band's edge from r²SCAN to HSE06. The formation energies above include that change, which is 0.52 eV for the Si₂N₆ vacancy (7+, spin 1/2)."]}, "run_times": {"this_property": ["Our DFT code, r²SCAN single point (26 atoms, 32 k-points): 11 s on 4 vCPUs (AMD EPYC).", "Our DFT code, HSE06 single point with band energies (26 atoms, 3×3×3 k-mesh, bands at 4 k-points): 97 s on 16 vCPUs (AMD EPYC).", "Our DFT code, r²SCAN single point with band energies (26 atoms, 63 k-points, bands at 4 k-points): 18 s on 4 vCPUs (AMD EPYC).", "Our DFT code, r²SCAN DFPT Γ-point phonons, permittivity and Born charges with their ground state (26 atoms, 32 k-points, further k-points of its own for the field's response): 43 s on 16 vCPUs (AMD EPYC).", "pydefect, finite-size charge corrections, 269 runs: 2 to 4 s each on 4 vCPUs, summing to 13 min.", "Our DFT code, r²SCAN DFPT permittivity and Born charges with their ground state (26 atoms, 32 k-points, further k-points of its own for the field's response): 17 s on 16 vCPUs (AMD EPYC).", "Our DFT code, RPA@r²SCAN dielectric matrix at one q-point with its ground state (26 atoms, 2 k-points, 1,462 empty bands, 150 eV screening cutoff): 52 s on 16 vCPUs (Intel Xeon).", "Our DFT code, DD-RSH-CAM single point (26 atoms, 3×3×3 k-mesh): 61 s on 16 vCPUs (AMD EPYC).", "Our DFT code, DD-RSH-CAM's screened stand-in single point with band energies (26 atoms, 3×3×3 k-mesh, bands at 4 k-points): 2.2 min on 16 vCPUs (AMD EPYC).", "Its runs, timed or not, include those on the perfect crystal, and any on an element, but not those behind its hull of competing phases."]}}